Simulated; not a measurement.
{"formula": "Hf8C5N3", "space_group": "R-3m", "property": "electric field gradients and quadrupole couplings", "method": {"name": "r²SCAN", "program": "dft", "known_error": "In our tests on 74 crystals, 83 quadrupole couplings of various elements lay typically 10% from the measured ones, and within 25% four times in five, though small ones can be far off."}, "notes": ["The gradients are for atoms at rest. Vzz is the tensor's principal value of largest size. A coupling is the size of eQVzz/h, for the isotope's tabulated quadrupole moment Q (Stone, IAEA, INDC(NDS)-0833, 2021). A site's number counts its element's sites in the structure's order.", "Spin–orbit coupling is left out, which can move the gradients at and beside Hf. In our tests it moved some heavy elements' by next to nothing, and Bi's in Bi₂Se₃ by over half."], "caution": "Some of these results are doubtful; see the notes after them.", "structure": {"cell": {"a": 6.505, "c": 15.935}, "sites": [["Hf", "6c", 0, 0, 0.2484], ["Hf", "18h", 0.166, 0.834, 0.084], ["C", "3a", 0, 0, 0], ["C", "3b", 0, 0, 0.5], ["C", "9d", 0.5, 0, 0.5], ["N", "9e", 0.5, 0, 0]], "relaxed_in": "r²SCAN", "starting_structure": "a guess, made by putting other elements into another crystal's structure, and relaxing or resizing it with learned potentials"}, "values": {"sites": {"Hf1": {"Vzz_1e21_V_per_m2": 1.35, "asymmetry": 0.0, "isotope": "177Hf", "quadrupole_coupling_size_MHz": 110, "highest_NQR_line_MHz": 23.6}, "Hf2": {"Vzz_1e21_V_per_m2": -10.6, "asymmetry": 0.11, "isotope": "177Hf", "quadrupole_coupling_size_MHz": 864, "highest_NQR_line_MHz": 185}, "C1": {"Vzz_1e21_V_per_m2": -0.17, "asymmetry": 0.0}, "C2": {"Vzz_1e21_V_per_m2": 0.15, "asymmetry": 0.0}, "C3": {"Vzz_1e21_V_per_m2": 0.14, "asymmetry": 0.6}, "N": {"Vzz_1e21_V_per_m2": 0.42, "asymmetry": 0.41, "Vzz_axis": "at 70° to its shortest bond (to Hf)", "isotope": "14N", "quadrupole_coupling_size_MHz": 0.209, "highest_NQR_line_MHz": 0.178}}}, "ground_state": {"method": "r²SCAN", "program": "dft", "energy_above_hull_meV_per_atom": 5, "magnetic_order": "none"}, "notes_on_the_results": {"notes": ["At N, a coarser mesh of k-points changes the gradient by 10%.", "By Löwdin's projections, N's p orbital along the axis of Vzz holds 1.41 electrons, and the two across it 1.42 each on average. These counts move charge from anions to cations, so they compare only between sites with like neighbours, and to about 0.03 electron. In our tests an imbalance of under 0.2 electron followed the gradient poorly.", "At Hf1, Hf2, C1, C2 and C3, a coarser mesh of k-points may change the gradient by up to a quarter, or by 0.04 × 10²¹ V/m² where it is small."]}, "run_times": {"this_property": ["r²SCAN single point with electric field gradients, 2 runs (16 atoms): 11 s (8×8×8 k-mesh) and 15 s (1,024 k-points) on 16 vCPUs (AMD EPYC).", "r²SCAN single point (16 atoms, 8×8×8 k-mesh): 14 s on 16 vCPUs (AMD EPYC).", "Together these used 11 vCPU-minutes."]}}